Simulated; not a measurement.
{"formula": "CsCaF3", "space_group": "Pm-3m", "property": "electric field gradients and quadrupole couplings", "method": {"name": "r²SCAN", "program": "dft", "known_error": "In our tests on 74 crystals, 83 quadrupole couplings of various elements lay typically 10% from the measured ones, and within 25% four times in five, though small ones can be far off."}, "notes": ["The gradients are for atoms at rest. Vzz is the tensor's principal value of largest size.", "The remaining notes are on the crystal's structure and ground state.", "The gap of a halide in r²SCAN is typically 25 to 35% too narrow, by our tests."], "values": {"sites": {"Cs": {"Vzz_1e21_V_per_m2": 0.0}, "Ca": {"Vzz_1e21_V_per_m2": 0.0}, "F": {"Vzz_1e21_V_per_m2": 1.25, "asymmetry": 0.0, "Vzz_axis": "along ⟨100⟩ (towards a neighbouring Ca)"}}}, "structure": {"cell": {"a": 4.517}, "sites": [["Cs", "1a", 0, 0, 0], ["Ca", "1b", 0.5, 0.5, 0.5], ["F", "3c", 0, 0.5, 0.5]], "relaxed_in": "r²SCAN", "starting_structure": "a calculated one from the Materials Project"}, "ground_state": {"method": "r²SCAN", "program": "dft", "energy_above_hull_meV_per_atom": 0, "magnetic_order": "none"}, "notes_on_the_results": {"notes": ["Among the atoms of F, Vzz lies along 3 different directions.", "By Löwdin's projections, F's p orbital along the axis of Vzz holds 1.87 electrons, and the two across it 1.88 each on average. These counts move charge from anions to cations, so they compare only between sites with like neighbours, and to about 0.03 electron. In our tests an imbalance of under 0.2 electron followed the gradient poorly."]}, "run_times": {"this_property": ["r²SCAN single point with electric field gradients (5 atoms, 500 k-points): 3 s on 4 vCPUs (AMD EPYC).", "r²SCAN single point (5 atoms, 500 k-points): 2 s on 4 vCPUs (AMD EPYC).", "Together these used 20 vCPU-seconds."]}}